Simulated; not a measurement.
{"formula": "Y11In6Si4", "space_group": "I4/mmm", "property": "Bader charges", "method": {"name": "r²SCAN, with Bader's analysis of the density", "program": "our DFT code", "known_error": "In our tests on over 100 crystals, our DFT code's and VASP's mean charges of an element differed by 0.01 e in the median, and by about 0.3 e at most, in perchlorates, where our DFT code's match a calculation with all the electrons."}, "notes": ["Sites are numbered by element in the order of the structure's list, and are given only where an element's atoms differ by 0.05 e or more.", "A Bader charge is not an oxidation state: in a salt it's usually smaller, and in an alloy it also counts how the atoms share the space.", "Our own script averages the atoms' charges, and gives any maximum of the density on a bond between two like atoms of a non-metal or metalloid to those atoms.", "Electrons between the atoms, as in an electride, count as an atom's unless the density has a maximum there."], "structure": {"cell": {"a": 11.475, "c": 16.265}, "sites": [["Y", "4e", 0, 0, 0.3317], ["Y", "8h", 0.1679, 0.1679, 0], ["Y", "16n", 0, 0.2506, 0.1868], ["Y", "16n", 0, 0.3465, 0.3992], ["In", "8h", 0.3717, 0.3717, 0], ["In", "16m", 0.2063, 0.2063, 0.3294], ["Si", "4d", 0, 0.5, 0.25], ["Si", "4e", 0, 0, 0.1227], ["Si", "8i", 0.3468, 0, 0]], "relaxed_in": "r²SCAN", "starting_structure": "a calculated one from the Materials Project"}, "values": {"mean_charges_e": {"Y": 1.55, "In": -1.36, "Si": -2.23}, "charges_of_unlike_sites_e": {"Y1": 1.55, "Y2": 1.59, "Y3": 1.57, "Y4": 1.52, "In1": -0.89, "In2": -1.59, "Si1": -2.26, "Si2": -2.29, "Si3": -2.19}, "mean_basin_volumes_Å3": {"Y": 17.7, "In": 33.7, "Si": 34.7}}, "ground_state": {"method": "r²SCAN", "program": "our DFT code", "energy_above_hull_meV_per_atom": 0, "magnetic_order": "none"}, "run_times": {"this_property": ["Our DFT code, r²SCAN single point with Bader charges (42 atoms, 5×5×5 k-mesh): 49 s on 16 vCPUs (AMD EPYC)."]}}